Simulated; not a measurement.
{"formula": "Sc4BiAsTe2", "space_group": "P2/m", "property": "electric field gradients and quadrupole couplings", "method": {"name": "r²SCAN", "program": "dft", "known_error": "In our tests on 74 crystals, 83 quadrupole couplings of various elements lay typically 10% from the measured ones, and within 25% four times in five, though small ones can be far off."}, "notes": ["The gradients are for atoms at rest. Vzz is the tensor's principal value of largest size. A coupling is the size of eQVzz/h, for the isotope's tabulated quadrupole moment Q (Stone, IAEA, INDC(NDS)-0833, 2021, and for Bi arXiv:2503.19488). A site's number counts its element's sites in the structure's order. The gradients are calculated with harder PAW data than usual, which can change the gradients at elements other than Bi by about a tenth.", "Spin–orbit coupling is left out, which can move the gradients at and beside Bi and Te. In our tests it moved some heavy elements' by next to nothing, and Bi's in Bi₂Se₃ by over half."], "caution": "Some of these results are doubtful; see the notes after them.", "values": {"sites": {"Sc1": {"Vzz_1e21_V_per_m2": -0.22, "asymmetry": 0.3, "isotope": "45Sc", "quadrupole_coupling_size_MHz": 1.15, "highest_NQR_line_MHz": 0.245}, "Sc2": {"Vzz_1e21_V_per_m2": 0.26, "asymmetry": 0.5, "isotope": "45Sc", "quadrupole_coupling_size_MHz": 1.39, "highest_NQR_line_MHz": 0.291}, "Bi": {"Vzz_1e21_V_per_m2": -1.7, "asymmetry": 0.34, "Vzz_axis": "at 67° to its shortest bond (to Sc)", "isotope": "209Bi", "quadrupole_coupling_size_MHz": 17.3, "highest_NQR_line_MHz": 2.86}, "As": {"Vzz_1e21_V_per_m2": -0.77, "asymmetry": 0.16, "isotope": "75As", "quadrupole_coupling_size_MHz": 5.81, "highest_NQR_line_MHz": 2.92}, "Te1": {"Vzz_1e21_V_per_m2": -3.15, "asymmetry": 0.61}, "Te2": {"Vzz_1e21_V_per_m2": -3.01, "asymmetry": 0.55}}}, "structure": {"cell": {"a": 7.144, "b": 4.09, "c": 7.161, "beta": 109.22}, "sites": [["Sc", "2m", 0.2215, 0, 0.7225], ["Sc", "2n", 0.2324, 0.5, 0.2652], ["Bi", "1a", 0, 0, 0], ["As", "1f", 0, 0.5, 0.5], ["Te", "1e", 0.5, 0.5, 0], ["Te", "1g", 0.5, 0, 0.5]], "relaxed_in": "r²SCAN", "starting_structure": "a calculated one from the Alexandria database"}, "ground_state": {"method": "r²SCAN", "program": "dft", "energy_above_hull_meV_per_atom": 61, "magnetic_order": "none"}, "notes_on_the_results": {"notes": ["At Bi, a coarser mesh of k-points changes the gradient by 7%.", "By Löwdin's projections, Bi's p orbital along the axis of Vzz holds 1.36 electrons, and the two across it 1.35 each on average. These counts move charge from anions to cations, so they compare only between sites with like neighbours, and to about 0.03 electron. In our tests an imbalance of under 0.2 electron followed the gradient poorly.", "At Sc1, Sc2, As, Te1 and Te2, a coarser mesh of k-points may change the gradient by up to a quarter, or by 0.04 × 10²¹ V/m² where it is small."]}, "run_times": {"this_property": ["r²SCAN single point with electric field gradients, 2 runs (8 atoms, 800 eV cutoff): 43 s (960 k-points) and 75 s (1,920 k-points) on 16 vCPUs (AMD EPYC).", "r²SCAN single point (8 atoms, 420 k-points): 14 s on 16 vCPUs (AMD EPYC).", "Together these used 35 vCPU-minutes."]}}